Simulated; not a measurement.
{"formula": "Au(O2)F", "space_group": "C222_1", "property": "effective masses", "method": {"name": "r²SCAN+rVV10 without spin–orbit coupling or phonons, as the bare bands' conductivity masses, averaged over each edge's carriers at 300 K", "program": "The DFT code and BoltzTraP2 26.3.1", "known_error": "We have no test on the edges of a gap that may lie between d levels, whose masses depend strongly on the functional."}, "notes": ["The layers lie in the ac plane.", "A carrier's mass is the harmonic mean over directions.", "The distance to the next band is the least at one k-point, among the states within 0.1 eV of the edge.", "Spin–orbit coupling on its heavy atoms can change the masses markedly.", "Coordinates of k are in the reciprocal axes of the conventional cell."], "caution": "Some of these results are doubtful; see the notes after them.", "structure": {"cell": {"a": 6.755, "b": 7.639, "c": 4.172}, "sites": [["Au", "4a", 0.2246, 0, 0], ["O", "8c", 0.0952, 0.3643, 0.7847], ["F", "4b", 0, 0.1277, 0.25]], "relaxed_in": "r²SCAN+rVV10", "starting_structure": "a calculated one from the Open Quantum Materials Database"}, "values": {"electron_mass_mₑ": 1.1, "electron_masses_by_direction_mₑ": {"along a": 0.93, "along c": 0.99, "along b": 1.6}, "electron_mass_within_layers_mₑ": 0.96, "electron_density_of_states_mass_mₑ": 1.6, "effective_density_of_conduction_states_at_300_K_per_cm3": 5.1e+19, "conduction_bottom_at": "near k = (0.19, 0.01, 0)", "distance_to_the_next_conduction_band_eV": 0.23, "hole_mass_mₑ": 2.0, "hole_masses_by_direction_mₑ": {"along b": 1.2, "along a": 2.9, "along c": 3.0}, "hole_mass_within_layers_mₑ": 3.0, "hole_density_of_states_mass_mₑ": 2.1, "effective_density_of_valence_states_at_300_K_per_cm3": 7.6e+19, "valence_top_at": "zone-boundary point k = (0, 1, 0)", "distance_to_the_next_valence_band_eV": 0.39}, "ground_state": {"method": "r²SCAN+rVV10", "program": "dft", "energy_above_hull_meV_per_atom": 145, "magnetic_order": "none"}, "notes_on_the_results": {"notes": ["The gap of these bands, 1.01 eV, is well under HSE06's with spin–orbit coupling, 1.82, so their edges may be other states than the real ones, or have other shapes.", "The remaining notes are on the crystal's structure and ground state.", "The crystal's relaxation began in space group P2_1 with 8 atoms in the primitive cell, and ended within 0.03 Å of the higher symmetry of space group C222_1.", "In our tests on compounds of Rh, Ir, Pd, Pt or Au with oxygen or a halogen, so narrow a gap in r²SCAN+rVV10 was typically 45 to 65% narrower than HSE06's, which may itself be too wide."]}, "run_times": {"this_property": ["r²SCAN+rVV10 single point with band energies, 2 runs (8 atoms, 90 k-points): 9 s (bands at 1 k-point) and 18 s (bands at 147 k-points) on 4 vCPUs (AMD EPYC).", "r²SCAN+rVV10 single point with band energies, 4 runs (8 atoms, 90 k-points): from 7 s (bands at 248 k-points) to 9 s (bands at 320 k-points) on 16 vCPUs (AMD EPYC), summing to 32 s.", "BoltzTraP2, band interpolation and Boltzmann transport (8 atoms, 4 bands, 644 irreducible k-points): 13 s on 4 vCPUs (AMD EPYC).", "Together these used 11 vCPU-minutes."]}}